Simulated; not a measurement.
{"formula": "Rb2NpTa3O12", "space_group": "R-3m", "property": "effective masses", "method": {"name": "r²SCAN without spin–orbit coupling or phonons, as the bare bands' conductivity masses, averaged over each edge's carriers at 300 K", "program": "The DFT code and BoltzTraP2 26.3.1"}, "notes": ["A carrier's mass is the harmonic mean over directions.", "The distance to the next band is the least at one k-point, among the states within 0.1 eV of the edge.", "A density-of-states mass gives the effective density of states at 300 K, and can lie under the conductivity mass where a band isn't parabolic.", "Values are capped at 50 mₑ. A heavier mass is only rough, and the interpolation's noise can make it far too light.", "In reality an actinide's 5f bands are much changed by spin–orbit coupling and by correlation, which are left out, so the figures for any edge that is made of them are only a rough guide.", "Coordinates of k are in the reciprocal axes of the conventional cell.", "The remaining notes are on the crystal's structure and ground state.", "Where empty 5f levels set the gap, that in r²SCAN can be far narrower than a hybrid functional's, and we haven't tested it against measurement.", "With spin–orbit coupling a gap in r²SCAN is usually too narrow, so it needn't be nearer the real one than the gap without."], "caution": "Some of these results are doubtful; see the notes after them.", "values": {"electron_mass_mₑ": "over 50", "electron_masses_by_direction_mₑ": {"in the ab plane": "over 50", "along c": "over 50"}, "electron_density_of_states_mass_mₑ": 38, "effective_density_of_conduction_states_at_300_K_per_cm3": 6e+21, "conduction_bottom_at": "Γ", "distance_to_the_next_conduction_band_eV": 0.56, "hole_mass_mₑ": 2.9, "hole_masses_by_direction_mₑ": {"in the ab plane": 2.5, "along c": 4.0}, "hole_density_of_states_mass_mₑ": 11, "effective_density_of_valence_states_at_300_K_per_cm3": 9.4e+20, "valence_top_at": "near k = (0.08, 0.06, 1.45)", "distance_to_the_next_valence_band_eV": 0.0}, "structure": {"cell": {"a": 7.39, "c": 18.759}, "sites": [["Rb", "6c", 0, 0, 0.3941], ["Np", "3a", 0, 0, 0], ["Ta", "9d", 0.5, 0, 0.5], ["O", "18h", 0.1255, 0.8745, 0.185], ["O", "18h", 0.1276, 0.8724, 0.9379]], "relaxed_in": "r²SCAN", "starting_structure": "a calculated one from the Alexandria database"}, "ground_state": {"method": "r²SCAN", "program": "dft", "energy_above_hull_meV_per_atom": 33, "magnetic_order": "none"}, "notes_on_the_results": {"notes": ["The conduction band comes within 0.02 eV of its bottom at a point near k = (0.08, 0.06, 1.45) too.", "Electrons, whose edge lies at Γ: 12000 mₑ in the ab plane and 20000 along c, with a harmonic mean of 14000. Their band comes within 0.02 eV of that edge at a point near k = (0.08, 0.06, 1.45), where the gap counts as direct. Their density-of-states mass, with all bands and valleys, is 38.5 mₑ. At the edge's own wavevector, the next band lies 0.97 eV higher. Among the states within 0.1 eV of the edge, that vertical distance falls to about 0.56 eV.", "HSE06 puts the conduction bottom at zone-boundary point k = (0, 0.5, 1), so the electrons' masses may differ from these.", "HSE06 puts the valence top at zone-boundary point k = (0, 0.5, 1), so the holes' masses may differ from these.", "With spin–orbit coupling the conduction bottom is at the zone-boundary point k = (0, 0, 1.5), so the electrons' masses may differ from these.", "The gap of these bands, 0.94 eV, is well under HSE06's with spin–orbit coupling, 2.24, so their edges may be other states than the real ones, or have other shapes."], "on_the_method": {"known_error": "We have no test on bands as narrow as its electrons', whose masses depend strongly on the functional, and whose real carriers often hop as small polarons."}}, "run_times": {"this_property": ["r²SCAN single point with band energies, 5 runs (18 atoms, 108 k-points): from 10 s (bands at 32 k-points) to 45 s (bands at 320 k-points) on 16 vCPUs, summing to 2.4 min.", "r²SCAN single point with band energies, 2 runs (18 atoms, 108 k-points): 18 s (bands at 1 k-point) and 39 s (bands at 24 k-points) on 4 vCPUs (Intel Xeon).", "BoltzTraP2, band interpolation and Boltzmann transport (18 atoms, 5 bands, 472 irreducible k-points): 13 s on 4 vCPUs (Intel Xeon).", "Together these used 42 vCPU-minutes."]}}